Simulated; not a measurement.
{"formula": "ScZn2", "space_group": "P6_3/mmc", "property": "phonon-limited electrical resistivity", "method": {"name": "Harmonic phonons and their coupling to the electrons by linear response in r²SCAN, without spin–orbit coupling, and then the Boltzmann equation, whose result our own script scales to the converged plasma energy", "program": "dft", "known_error": "In our tests it gave 0.35 to 1.6 times the measured resistivities of 37 compounds, and typically 0.85 times."}, "notes": ["The mesh of phonons stands for a supercell 16 Å wide. The electrons' smearing of 0.4 eV, with which the phonons were calculated, can hide a weak charge-density wave. For the sums over the Fermi surface, the phonons and their coupling were interpolated onto a much denser mesh.", "The resistivity that is given without an axis is the inverse of the conductivity's mean over directions, the mean free path is a mean too, and the plasma energy a root mean square.", "Spin fluctuations are left out, and if they are strong here they would add to the resistivity.", "In our tests on 20 superconductors, λ in r²SCAN was typically 1.5 times the value inferred from experiment.", "The remaining notes are on the crystal's structure and ground state.", "A real form can lie above another if it is made at high pressure or temperature. DFT can also misrank two forms, as r²SCAN puts rutile above anatase, and hcp Co above bcc."], "caution": "Some of these results are doubtful; see the notes after them.", "structure": {"cell": {"a": 5.217, "c": 8.409}, "sites": [["Sc", "4f", "1/3", "2/3", 0.0617], ["Zn", "2a", 0, 0, 0], ["Zn", "6h", 0.8291, 0.6582, 0.25]], "relaxed_in": "r²SCAN", "starting_structure": "a calculated one from the Materials Project"}, "values": {"resistivity_300K_microohm_cm": 49, "resistivity_by_axis_300K_microohm_cm": {"a": 42, "c": 70}, "resistivity_rise_300K_percent_per_K": 0.36, "resistivity_77K_microohm_cm": 7.3, "resistivity_of_8nm_wire_along_best_of_three_axes_300K_microohm_cm": 56, "current_weighted_mean_free_path_300K_nm": 3.4, "drude_lifetime_300K_fs": 9.5, "electronic_thermal_conductivity_by_wiedemann_franz_300K_W_per_m_K": 15, "plasma_energy_eV": 3.3, "plasma_energy_by_axis_eV": {"a": 3.5, "c": 2.8}, "root_mean_square_fermi_speed_1e6_m_per_s": 0.29, "states_of_both_spins_at_fermi_level_per_eV_per_atom": 0.8, "electron_phonon_coupling_lambda": 0.46, "transport_electron_phonon_coupling": 0.47, "phonon_energy_below_which_half_of_the_transport_coupling_lies_meV": 18, "phonon_energy_below_which_half_of_the_resistivity_at_77K_lies_meV": 16}, "ground_state": {"method": "r²SCAN", "program": "dft", "energy_above_hull_meV_per_atom": 18, "magnetic_order": "none"}, "notes_on_the_results": {"notes": ["The density of states is averaged over much less than 0.1 eV, and a mean over that range differs from it.", "In μΩ cm, the resistivity is 1207 times the transport coupling, λ_tr, over the square of the plasma energy in eV, times 0.96 for how fully 300 K excites the phonons, and times 0.94 for the rest: the current favours the states that scatter least, and the bands change within kT of the Fermi level. The rise with temperature and the value at 77 K are by Ziman's formula, which at 77 K lay 10 to 80% above the full Boltzmann equation in our tests.", "The wire is a square one along a, the best of three directions at right angles, whose walls scatter every electron diffusely. Wires in other directions may differ: in our two tests on cubic metals, they gave up to 7% more in NiAl, and about twice as much in ReO₃.", "The mean free path isn't scaled to the converged plasma energy, and its convergence with the mesh for the Fermi surface wasn't checked. With an eighth of the points on the mesh for the Fermi surface, the resistivity comes out within 1%, and the wire's differs by under 1%. The full mesh's density of states is within 3% of the converged one. The phonons' own mesh wasn't refined. At q = (0.5, 0, 0) and q = (0.5, 0, 0.5) in the reciprocal axes of the cell that is given, where a distortion would double the primitive cell, the phonons are merely interpolated, so an instability there could be missed.", "The remaining notes are on the crystal's structure and ground state.", "The crystal lies 18 meV per atom above another structure of this formula, one built by analogy with a form of LuZn₂, in space group P6/mmm."]}, "run_times": {"this_property": ["r²SCAN single point, 2 runs (12 atoms): 7 s (75 k-points) and 18 s (600 k-points) on 4 vCPUs (AMD EPYC).", "r²SCAN relaxation (12 atoms, 245 k-points, 2 steps): 7 s on 16 vCPUs (AMD EPYC).", "r²SCAN DFPT electron–phonon coupling with its ground state, Boltzmann resistivity and Eliashberg equations (12 atoms, 144 k-points, 18-point q-mesh, 3,888-point fine k- and q-mesh): 9.5 min on 60 vCPUs (AMD EPYC).", "Together these used 9.5 vCPU-hours."]}}